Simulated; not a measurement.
{"formula": "AuCrSe2", "space_group": "R-3m", "property": "phonon spectrum", "method": {"name": "harmonic phonons by finite displacements in r²SCAN", "program": "Our DFT code for the forces and phonopy 4.13 for the interpolation, with our own scripts for the force constants and sums", "known_error": "In our tests of r²SCAN, 11 of 136 crystals with a measured structure had an imaginary mode, and in 7 crystals whose lowest mode was at 20i to 73i cm⁻¹, VASP's lay within 9 cm⁻¹ of it."}, "notes": ["The force constants are from frozen waves at 4 distinct wavevectors, on a superlattice that is at least 7 Å across.", "The LO–TO splitting is from Born charges and ε∞ found by perturbation theory in our DFT code with PBEsol+U, on the crystal as relaxed in PBEsol+U, with a U of 2.8 eV on Cr, so the longitudinal modes and the highest frequency are less sure than the rest.", "The zone's boundary is listed only where a wave doubles the cell.", "The dispersion's lines are in the reciprocal axes of the conventional cell, and run from Γ up to the wave that doubles the primitive cell. A point with * is interpolated, which is least sure for the lowest branches, and can make a real mode imaginary. At ζ = 0 the longitudinal modes have their shift for that direction. On a superlattice under 10 Å across, a low mode with * can be off by half or more, as one was in our test of HfVGe.", "A negative frequency is an imaginary one.", "Wavevectors q are in the reciprocal axes of the conventional cell.", "The values leave out spin–orbit coupling.", "The remaining notes are on the crystal's structure and ground state.", "With spin–orbit coupling a gap in r²SCAN is usually too narrow, so it needn't be nearer the real one than the gap without.", "r²SCAN can choose the wrong magnetic order, or give one to a crystal that really has none."], "caution": "The crystal's structure or ground state is in some doubt; see the notes after the results.", "values": {"has_imaginary_modes": null, "highest_frequency_cm-1": 309, "optical_frequencies_at_gamma_cm-1": [66, 66, 151, 151, 198, 255, 279, 279, 309], "frequencies_at_zone_boundary_cm-1": {"q = (0, 1/2, 1)": [-1, 39, 81, 107, 148, 152, 175, 235, 236, 246, 263, 297], "q = (0, 0, 3/2)": [21, 21, 49, 49, 102, 157, 159, 159, 271, 277, 277, 305], "q = (1/2, 0, 1/2)": [24, 40, 90, 100, 134, 161, 184, 215, 243, 253, 259, 303]}, "dispersion_cm-1": {"(ζ, 0, 0)": {"ζ = 0": [0, 0, 0, 66, 68, 151, 151, 198, 255, 279, 285, 309], "ζ = 3/8*": [26, 40, 70, 99, 143, 155, 166, 224, 233, 264, 266, 300], "ζ = 3/4*": [36, 41, 72, 81, 124, 144, 160, 197, 255, 268, 282, 296], "ζ = 9/8*": [37, 38, 56, 66, 85, 153, 156, 182, 263, 276, 282, 301], "ζ = 3/2": [-1, 39, 81, 107, 148, 152, 175, 235, 236, 246, 263, 297]}, "(ζ, ζ, 0)": {"ζ = 0": [0, 0, 0, 66, 68, 151, 151, 198, 255, 279, 285, 309], "ζ = 1/6*": [33, 38, 54, 97, 132, 147, 158, 216, 238, 266, 289, 291], "ζ = 1/4*": [28, 35, 78, 128, 139, 150, 176, 224, 231, 252, 279, 289], "ζ = 1/3*": [26, 30, 86, 132, 153, 155, 174, 220, 240, 242, 279, 282], "ζ = 1/2": [-1, 39, 81, 107, 148, 152, 175, 235, 236, 246, 263, 297]}, "(0, 0, ζ)": {"ζ = 0": [0, 0, 0, 66, 66, 151, 151, 199, 255, 279, 279, 309], "ζ = 3/8*": [7, 7, 33, 64, 64, 152, 152, 194, 258, 278, 278, 309], "ζ = 3/4*": [14, 14, 58, 58, 64, 155, 155, 181, 264, 278, 278, 307], "ζ = 9/8*": [19, 19, 51, 51, 90, 158, 158, 166, 269, 277, 277, 305], "ζ = 3/2": [21, 21, 49, 49, 102, 157, 159, 159, 271, 277, 277, 305]}}, "density_of_states": {"bin_width_cm-1": 20, "percent_of_modes": [1, 13, 4, 4, 7, 4, 6, 12, 7, 2, 5, 5, 9, 10, 10, 1], "percent_imaginary": "<0.1"}, "mean_frequency_cm-1": null, "zero_point_energy_meV_per_atom": null, "vibrational_entropy_J_per_K_mol_atoms": null, "isochoric_heat_capacity_J_per_K_mol_atoms": null}, "structure": {"cell": {"a": 3.727, "c": 22.434}, "sites": [["Au", "3a", 0, 0, 0], ["Cr", "3b", 0, 0, 0.5], ["Se", "6c", 0, 0, 0.1076]], "relaxed_in": "r²SCAN", "starting_structure": "a calculated one from the Alexandria database"}, "ground_state": {"method": "r²SCAN", "program": "our DFT code", "energy_above_hull_meV_per_atom": 0, "magnetic_order": "antiferromagnetic"}, "notes_on_the_results": {"notes": ["It isn't settled whether any mode is imaginary. The lowest calculated mode is 1i cm⁻¹ at q = (0, 1/2, 1). That mode's stiffness is within the calculation's noise of zero. It has 97% of its kinetic energy on Au, and moves the atoms mostly perpendicular to c. Au moves furthest.", "The optical frequencies at Γ are without the shift of the longitudinal modes, which takes none above the highest.", "The sums over the modes don't count as values, since they need every mode to be real, which is in doubt. The sums over the zone give a mean frequency of 164 cm⁻¹, a zero-point energy of 30.6 meV per atom, and at 298 K an entropy of 37.4 and a heat capacity of 23.4 J/(K·mol of atoms).", "The forces are those of its calculated antiferromagnetic order at 0 K.", "The remaining notes are on the crystal's structure and ground state.", "Without a U, the gap in r²SCAN of a compound with moments on an open d shell can be several times too narrow."]}, "run_times": {"this_property": ["Our DFT code, r²SCAN single point (8 atoms, 392 k-points, spin-polarised): 34 s on 4 vCPUs (AMD EPYC).", "Our DFT code, r²SCAN single point, 18 runs (spin-polarised): from 37 s (8 atoms, 392 k-points) to 98 s (16 atoms, 196 k-points) on 16 vCPUs (AMD EPYC), summing to 20 min.", "Our DFT code, PBEsol+U single point, 13 runs (8 atoms, spin-polarised): from 5 s (25 k-points, light settings) to 16 s (64 k-points) on 4 vCPUs (AMD EPYC), summing to 2.3 min.", "Our DFT code, PBEsol+U search for the lowest filling of the orbitals, 2 runs (8 atoms, 16 k-points, spin-polarised, light settings): 5 s each on 4 vCPUs (AMD EPYC).", "Our DFT code, PBEsol+U relaxation (8 atoms, 128 k-points, spin-polarised, 5 steps): 21 s on 4 vCPUs (AMD EPYC).", "Our DFT code, PBEsol+U single point with band energies, 3 runs (8 atoms, 200 k-points, spin-polarised): from 17 s (bands at 22 k-points) to 29 s (bands at 89 k-points) on 4 vCPUs (AMD EPYC), summing to 64 s.", "Our DFT code, PBEsol+U DFPT permittivity and Born charges with their ground state (8 atoms, 169 k-points, further k-points of its own for the field's response, spin-polarised): 54 s on 16 vCPUs (AMD EPYC).", "phonopy, phonon spectrum and thermal properties from given force constants (4 atoms): 2 s on 4 vCPUs (AMD EPYC).", "phonopy, phonon density of states from given force constants (4 atoms): 2 s on 4 vCPUs (AMD EPYC).", "phonopy, phonon dispersion from given force constants (4 atoms): 2 s on 4 vCPUs (AMD EPYC).", "Together these used 5.9 vCPU-hours."]}}